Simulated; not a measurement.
{"formula": "LaTa2Ir2", "space_group": "I4/mmm", "property": "orbital make-up of the electronic states", "method": {"name": "r²SCAN, with Löwdin's projections of the states", "program": "our DFT code", "known_error": "In our tests on 61 crystals, our DFT code and VASP agreed within 0.05 eV on a centre and 1 point on a share nine times in ten, but another choice of orbitals often changes a share by 10 to 60% of itself, and typically moves a centre by 0.1 eV, or by 0.3 for an early metal's d and 0.7 for a metal's p."}, "notes": ["Our DFT code projects the states on free atoms' orbitals, made orthogonal by Löwdin's method, and our own script averages over energy, so counts and shares are approximate.", "A shell's centre is the mean energy of the middle 80% of its filled states, over all its element's atoms, and its marks are the means around their 10% and 90% points. Its count includes its share of the bonds, so a formally empty shell has one too.", "Energies are from the Fermi level, and states are counted down to −12 eV, or −17 for La 5d and Ta 5d. A shell may have gaps between its marks, so its centre is a mean and needn't be a level. Weight in a distant band can pull a mark far out, and the centre too.", "Densities of states are of both spins, and are converged to about 5%, except beside narrow peaks and in dips. Those at the Fermi level are averaged over about 0.1 eV, so beside a steep edge they take in its tail.", "The rest of the states lies in shells that aren't named, such as most elements' outer s, or in no orbital, as between the atoms. Most metals' empty p shells aren't projected on, so their neighbours' counts and shares take in part of that weight.", "The d shell of La is wide enough to take in part of the neighbours' states, so its weight in the filled states and at the Fermi level can be too high.", "The f shell of La is empty in the free atom, so its count is mixed in from other states, and its weight in the filled states and at the Fermi level depends much on the projection.", "These states are calculated without spin–orbit coupling, which would split Ir 5d and Ta 5d."], "structure": {"cell": {"a": 4.458, "c": 10.697}, "sites": [["La", "2a", 0, 0, 0], ["Ta", "4d", 0, 0.5, 0.25], ["Ir", "4e", 0, 0, 0.3718]], "relaxed_in": "r²SCAN", "starting_structure": "a calculated one from the Open Quantum Materials Database"}, "values": {"filled_shells": {"La 5d": {"electrons_per_atom": 2.2, "centre_eV": -2.41, "lower_mark_eV": -5.3, "upper_mark_eV": -0.3}, "La 4f": {"electrons_per_atom": 0.2, "centre_eV": -2.03, "lower_mark_eV": -4.5, "upper_mark_eV": -0.2}, "Ta 5d": {"electrons_per_atom": 3.9, "centre_eV": -3.01, "lower_mark_eV": -5.0, "upper_mark_eV": -0.6}, "Ir 5d": {"electrons_per_atom": 7.8, "centre_eV": -3.8, "lower_mark_eV": -4.9, "upper_mark_eV": -2.2}}, "states_at_the_fermi_level_per_eV_per_atom": 0.64, "mean_states_per_eV_per_atom_in_ranges_from_the_fermi_level": {"−1.5 to 0 eV": 0.63, "−0.3 to 0 eV": 0.61, "0 to 0.3 eV": 0.59, "0 to 1.5 eV": 1.0}, "shares_at_the_fermi_level_percent": {"Ta 5d": 35, "La 5d": 25, "Ir 5d": 13, "La 4f": 3, "the rest": 23}, "states_at_the_fermi_level_per_eV_per_atom_of_its_element": {"La 5d": 0.81, "La 4f": 0.1, "Ta 5d": 0.56, "Ir 5d": 0.2}}, "ground_state": {"method": "r²SCAN", "program": "our DFT code", "energy_above_hull_meV_per_atom": 0, "magnetic_order": "none"}, "notes_on_the_results": {"notes": ["Within 1.5 eV of the Fermi level the density of states, per eV and atom and averaged over about 0.1 eV, is highest (1.95) at +1.35 eV. Within 1.5 eV of the Fermi level it is lowest (0.39) at −1.40 eV."]}, "run_times": {"this_property": ["Our DFT code, r²SCAN single point with density of states (5 atoms, 9×9×9 k-mesh, 16×16×16 k-mesh for the density of states): 39 s on 4 vCPUs (AMD EPYC)."]}}